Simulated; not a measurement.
{"formula": "CrPd4Pt3", "space_group": "Immm", "property": "magnetic moments under pressure", "method": {"name": "r²SCAN, from cells of slightly less and more volume with the shape and atoms relaxed, at 0 K", "program": "dft", "known_error": "In our tests of r²SCAN on three strongly magnetic metals, the net moment's fall with pressure was within 12% of the measured one in two of them, but three times too small in YFe₂, and in 29 crystals whose d ln m/d ln V was 1 or more, another meta-GGA found no magnetic order in half, and typically differed by a factor of two in the rest."}, "notes": ["The values leave out spin–orbit coupling.", "The remaining notes are on the crystal's structure and ground state.", "r²SCAN can give a metal moments that are too large, or that the real one lacks, and can choose the wrong order."], "values": {"log_moment_slope_with_log_volume": 0.72, "hydrostatic_bulk_modulus_GPa": 207}, "structure": {"cell": {"a": 3.882, "b": 3.912, "c": 15.674}, "sites": [["Cr", "2a", 0, 0, 0], ["Pd", "4i", 0, 0, 0.2518], ["Pd", "4j", 0.5, 0, 0.1235], ["Pt", "2c", 0.5, 0.5, 0], ["Pt", "4j", 0.5, 0, 0.3794]], "relaxed_in": "r²SCAN", "starting_structure": "a guess, made by putting other elements into another crystal's structure, and relaxing or resizing it with learned potentials"}, "ground_state": {"method": "r²SCAN", "program": "dft", "energy_above_hull_meV_per_atom": 0, "magnetic_order": "antiferromagnetic"}, "notes_on_the_results": {"notes": ["With 2% less and more volume (steps of 0.02 in ln V), and the shape and atoms relaxed, in the same magnetic order, the pressure changes by +4.37 and −3.92 GPa, which is a bulk modulus of 207 GPa. Each 1% of volume changes a by 0.31%, b by 0.35% and c by 0.34%.", "The integral of the spin density's size, which is 0.50 μB per atom, changes by −1.46% when squeezed and by +1.41% when stretched, so d ln m/d ln V is 0.72."]}, "run_times": {"this_property": ["r²SCAN relaxation in a fixed cell, 7 runs (16 atoms, 400 k-points, spin-polarised): from 96 s (2 steps) to 4.4 min (3 steps) on 16 vCPUs (Intel Xeon), summing to 18 min."]}}